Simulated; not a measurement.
{"formula": "RuRh4In5", "space_group": "P4/mmm", "property": "Bader charges", "method": {"name": "r²SCAN, with Bader's analysis of the density", "program": "our DFT code", "known_error": "In our tests on over 100 crystals, our DFT code's and VASP's mean charges of an element differed by 0.01 e in the median, and by about 0.3 e at most, in perchlorates, where our DFT code's match a calculation with all the electrons."}, "notes": ["Sites are numbered by element in the order of the structure's list, and are given only where an element's atoms differ by 0.05 e or more.", "A Bader charge is not an oxidation state: in a salt it's usually smaller, and in an alloy it also counts how the atoms share the space.", "Our own script averages the atoms' charges, and gives any maximum of the density on a bond between two like atoms of a non-metal or metalloid to those atoms.", "Electrons between the atoms, as in an electride, count as an atom's unless the density has a maximum there."], "structure": {"cell": {"a": 3.208, "c": 15.963}, "sites": [["Ru", "1a", 0, 0, 0], ["Rh", "2g", 0, 0, 0.2013], ["Rh", "2g", 0, 0, 0.4003], ["In", "1d", 0.5, 0.5, 0.5], ["In", "2h", 0.5, 0.5, 0.0981], ["In", "2h", 0.5, 0.5, 0.299]], "relaxed_in": "r²SCAN", "starting_structure": "a calculated one from the Alexandria database"}, "values": {"mean_charges_e": {"Ru": -0.63, "Rh": -0.68, "In": 0.67}, "charges_of_unlike_sites_e": {"In1": 0.7, "In2": 0.64, "In3": 0.7}, "mean_basin_volumes_Å3": {"Ru": 17.9, "Rh": 18.0, "In": 14.9}}, "ground_state": {"method": "r²SCAN", "program": "our DFT code", "energy_above_hull_meV_per_atom": 28, "magnetic_order": "none"}, "run_times": {"this_property": ["Our DFT code, r²SCAN single point with Bader charges (10 atoms, 512 k-points): 21 s on 4 vCPUs (AMD EPYC)."]}}